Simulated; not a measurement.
{"formula": "KCaSiO3(OH)", "space_group": "P2_1", "property": "Bader charges", "method": {"name": "r²SCAN, with Bader's analysis of the density", "program": "our DFT code", "known_error": "In our tests on over 100 crystals, our DFT code's and VASP's mean charges of an element differed by 0.01 e in the median, and by about 0.3 e at most, in perchlorates, where our DFT code's match a calculation with all the electrons."}, "notes": ["Sites are numbered by element in the order of the structure's list, and are given only where an element's atoms differ by 0.05 e or more.", "A Bader charge is not an oxidation state: in a salt it's usually smaller, and in an alloy it also counts how the atoms share the space.", "Our own script averages the atoms' charges, and gives any maximum of the density on a bond between two like atoms of a non-metal or metalloid to those atoms.", "The remaining notes are on the crystal's structure and ground state.", "The gap in r²SCAN is typically 20 to 30% too narrow, by our tests."], "values": {"mean_charges_e": {"K": 0.83, "Ca": 1.65, "H": 0.62, "Si": 3.29, "O": -1.6}, "charges_of_unlike_sites_e": {"O1": -1.64, "O2": -1.52, "O3": -1.6, "O4": -1.63}, "mean_basin_volumes_Å3": {"K": 17.3, "Ca": 12.7, "H": 1.3, "Si": 2.9, "O": 16.8}}, "structure": {"cell": {"a": 5.549, "b": 7.447, "c": 5.605, "beta": 118.93}, "sites": [["K", "2a", 0.1448, 0, 0.2814], ["Ca", "2a", 0.4942, 0.2476, 0.0063], ["H", "2a", 0.4604, 0.7309, 0.4612], ["Si", "2a", 0.1803, 0.489, 0.372], ["O", "2a", 0.1527, 0.9984, 0.7871], ["O", "2a", 0.3101, 0.6715, 0.2904], ["O", "2a", 0.3045, 0.3235, 0.2762], ["O", "2a", 0.3137, 0.4937, 0.7021]], "relaxed_in": "r²SCAN", "starting_structure": "a calculated one from the Materials Project"}, "ground_state": {"method": "r²SCAN", "program": "our DFT code", "energy_above_hull_meV_per_atom": 17, "magnetic_order": "none"}, "run_times": {"this_property": ["Our DFT code, r²SCAN single point with Bader charges (16 atoms, 192 k-points): 13 s on 16 vCPUs (Intel Xeon)."]}}